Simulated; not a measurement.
{"formula": "CuNiFe4O8", "space_group": "C2/m", "property": "electronic permittivity and Born charges", "method": {"name": "HSE06 perturbation theory, with the ions held, on the structure from r²SCAN+U (U = 2.4 eV on Ni and 2.5 eV on Fe), in its magnetic order", "program": "dft", "known_error": "In our tests of HSE06 on 15 magnetic insulators, beside four in which it gave no value or didn't finish, the electronic permittivity was typically 6% from the measured one, and no crystal's mean error was much over 10%, except in two compounds of Eu, whose values were 20 and 51% too high."}, "notes": ["The indices and the reflectance, at normal incidence, hold well below the gap and above the vibrations, and the polarisability is by Clausius and Mossotti's relation. A single permittivity is a mean over directions, and the single index and the reflectance follow from the mean electronic permittivity. The principal indices are listed lowest first, and the birefringence is their spread.", "Tensors have x along a and y in the plane of a and b, and a Born tensor is that of the atom at its site's listed position, with a row for each direction of the field. An element's sites are numbered in the structure's order.", "The structure's stability wasn't tested in HSE06.", "The remaining notes are on the crystal's structure and ground state.", "r²SCAN binds monovalent Cu in oxides too weakly against divalent Cu and the metal, by about 0.1 eV for each Cu atom in our test against measurement. So it makes Cu₂O unstable against CuO and Cu, though the real one is stable.", "r²SCAN+U can choose the wrong magnetic order, or give one to a crystal that really has none."], "caution": "Some of these results are doubtful; see the notes after them.", "values": {"electronic_permittivity": 5.43, "refractive_index": 2.33, "principal_refractive_indices": [2.277, 2.348, 2.363], "birefringence": 0.087, "reflectance_below_the_gap": 0.159, "electronic_polarisability_Å3_per_formula_unit": 20.9, "electronic_permittivity_tensor": [[5.2, 0, -0.08], [0, 5.58, 0], [-0.08, 0, 5.49]], "born_charges_e": [{"site": "Cu", "mean": 2.12, "tensor": [[2.0, 0, -0.37], [0, 2.42, 0], [-0.27, 0, 1.93]]}, {"site": "Ni", "mean": 1.96, "tensor": [[1.72, 0, 0.01], [0, 1.97, 0], [-0.02, 0, 2.19]]}, {"site": "Fe1", "mean": 3.9, "tensor": [[3.7, -0.18, 0.29], [-0.05, 4.27, -0.19], [0.23, -0.29, 3.73]]}, {"site": "Fe2", "mean": 3.39, "tensor": [[3.34, 0, -0.12], [0, 3.28, 0], [-0.09, 0, 3.55]]}, {"site": "O1", "mean": -2.37, "tensor": [[-2.96, 0, 0.59], [0, -2.15, 0], [0.45, 0, -1.99]]}, {"site": "O2", "mean": -2.52, "tensor": [[-1.61, 0, 0.15], [0, -2.41, 0], [0.29, 0, -3.56]]}, {"site": "O3", "mean": -2.22, "tensor": [[-2.16, 0.35, -0.37], [0.51, -2.59, 0.46], [-0.37, 0.4, -1.89]]}]}, "structure": {"cell": {"a": 10.383, "b": 5.872, "c": 5.84, "beta": 124.52}, "sites": [["Cu", "2a", 0, 0, 0], ["Ni", "2c", 0, 0, 0.5], ["Fe", "4e", 0.25, 0.25, 0], ["Fe", "4i", 0.3843, 0, 0.6388], ["O", "4i", 0.2452, 0, 0.7548], ["O", "4i", 0.2695, 0, 0.2504], ["O", "8j", 0.0119, 0.2356, 0.7718]], "relaxed_in": "r²SCAN+U (U = 2.4 eV on Ni and 2.5 eV on Fe)", "starting_structure": "a calculated one from the Materials Project"}, "ground_state": {"method": "r²SCAN+U", "program": "dft", "energy_above_hull_meV_per_atom": 20, "magnetic_order": "ferrimagnetic"}, "notes_on_the_results": {"notes": ["Where the gap without exact exchange is narrow or closed, as it is here, HSE06's electronic permittivity can be far off.", "The remaining notes are on the crystal's structure and ground state.", "The crystal has moments on Cu, which has no U, and in our tests on such compounds the gap in r²SCAN+U was typically a third of HSE06's."]}, "run_times": {"this_property": ["HSE06 single point (14 atoms, 60 k-points, spin-polarised): 32 s on 16 vCPUs (AMD EPYC).", "HSE06 DFPT permittivity and Born charges with their ground state (14 atoms, 60 k-points, further k-points of its own for the field's response, spin-polarised): 4.8 min on 32 vCPUs (AMD EPYC).", "Together these used 2.7 vCPU-hours."]}}